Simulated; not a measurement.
{"film": "amorphous InGaZnO₄ (cooled at 270 K/ps)", "defect": "two H in an oxygen vacancy", "method": "Plane-wave PAW DFT in VASP 6.6.1, with the potentials In_d, Ga_d_GW, Zn, O and H, at 450 eV, in a periodic amorphous cell of about 72 metal atoms, made self-consistent at the one k-point (¼, ¼, ¼). Each run begins with a rough one in PBEsol, which in a charged cell gives a BRMIX warning, as it starts from neutral atoms. Every run is a single point at a structure that r²SCAN relaxed in our DFT code, in a cell that a learned potential had quenched. A defect's structure is a minimum from a search about one site. It needn't be the lowest there, nor its charge the stable one. The cell has one defect for about 100 O, and a uniform background cancels any charge. Its O are matched to the perfect film's by the least movement, which also names any vacant site, and a distance from the defect is from the nearest of that site and its H. r²SCAN and LAK are meta-GGAs, and HSE06 is a screened hybrid. A quadrupole coupling, as NMR sees it, is C_Q = eQV_zz/h, where V_zz is the largest principal value in size of the electric field gradient at the nucleus, with the atoms at rest and no spin. η is that tensor's asymmetry, from 0 to 1, and near 1 the sign of C_Q means little. Q is 2.85783 for ²H, −25.58 for ¹⁷O, 772 for ¹¹⁵In, 107 for ⁷¹Ga and 122 for ⁶⁷Zn, in mb (Pyykkö, Mol. Phys. 116, 1328, 2018), the last good to 8%. The cores are frozen, so their polarisation is left out. The atoms described are any H, any hydroxyl's O, the nearest metal to any H on metal and, where electrons are trapped, the nearby metal or pair of metals whose spheres gain most s electrons in r²SCAN. Beside an H, those must also match the metals that hold the electrons in our DFT code. If that leaves no O or no metal, the most changed one is added, which is that within 4 Å whose 1s level the defect moves most, up or down. In, Ga and Zn count as bonded to O within 2.65, 2.35 and 2.5 Å, and to H within 2.45, 2.2 and 2.25, and H to O within 1.3.", "film's_making": "The film is modelled by 8 cubic, periodic and stoichiometric cells of 168 atoms, with no surface and no hydrogen of their own. A learned potential cooled each from a melt, at 270 K/ps from 1,900 to 700 K, at no pressure. r²SCAN relaxed the cells to zero pressure, though a cube keeps a shear stress of about 1 GPa, and aged them: it put a vacancy (neutral, and +2) or a proton at each O, or a hydride beside each metal atom, relaxed, undid that and relaxed again, and kept any form that was over 0.04 eV lower with no O–O or metal–metal bond. A wider search can still find lower ones. A sputtered or ALD film isn't made so, and its structure may differ.", "known_errors": "Against PySCF's r²SCAN with all electrons in 11 small molecules, the gradients at In, Ga and Zn were on average 10 to 12% too small with the usual potentials, and 2 to 4% with semicore ones, which free the next s and p shells. With either they were about 4% too small at O, and 3% too large at H. In four cells of amorphous InGaZnO₄, semicore potentials raised In's by 10%, Ga's by 9% and Zn's by 4%. No value here is corrected for that. In five defects' cells with the usual potentials, a cutoff of 600 eV or four k-points moved an element's in r²SCAN by under 1% on average. No larger cell was tried, and no second code has repeated a film.", "lab_check": "Against seven measured couplings of Zn, Ga and O in crystalline oxides and hydroxides, r²SCAN's median miss was 20%, which misses our bar of 15%, LAK's 20% and HSE06's 18%. r²SCAN's were 20 to 26% too small at three Ga, 43% at the one Zn, and up to 17% too large at three O. With semicore potentials, which we tried afterwards, its median miss was 18%. We found none at In or H, or in a film.", "series": "Quadrupole couplings: pairs of H in oxygen vacancies in amorphous InGaZnO₄ (cooled at 270 K/ps)", "cell": {"name": "cell 6, site 118", "atoms_with_no_defect": "In24 Ga24 Zn24 O96", "side_Å": 12.91, "film's_density_g/cm³": 5.75}, "charge": "0", "hydrogen_is": "two H on metals", "metals_about_the_vacant_site_in_the_perfect_film": "In2Ga", "atoms_within_4_Å_of_the_defect_or_described_below,_by_their_numbers_in_this_cell,_xyz_in_Å": "the vacant site: 0.55 0.35 -1.06; H 167: 0.00 0.00 0.00; H 168: 0.49 0.16 -2.38; Ga 27: 1.43 0.17 0.47; In 19: -0.77 -1.10 -2.33; Zn 61: 1.87 0.84 -3.49; O 126: 2.08 1.84 -0.11; O 159: -2.32 -0.73 -0.35; O 146: 0.92 2.47 -3.33; O 82: 3.00 -0.59 -2.88; O 92: -0.14 -2.53 -0.93; O 106: 1.40 -0.27 2.39; O 112: 0.08 -1.86 -4.28; Ga 31: -2.47 0.06 1.39; In 17: 0.97 3.16 -1.29; O 122: -2.29 0.31 -3.04; In 3: -1.28 2.13 -3.61; O 163: -1.14 2.76 -1.46; O 72: -1.57 -1.34 2.15; O 144: -1.81 1.74 1.61; Zn 66: 1.92 -2.02 -3.88; O 90: 3.01 -0.76 0.39; O 91: -0.36 0.91 -5.23; In 18: -1.66 -2.66 0.49; Zn 70: 3.49 -1.55 -1.31; Zn 63: -2.54 2.47 -0.05; O 114: 2.75 0.52 -5.17; Ga 36: -0.35 -0.87 -5.75; O 73: -2.25 -2.42 -3.07; Ga 45: -3.47 0.02 -1.62; In 21: -0.13 -1.19 3.65; O 79: 2.65 -3.16 -2.48", "about_this_form": ["The film doesn't go back once this defect is undone, so its changes include a lasting rearrangement."], "nuclei": [{"nucleus": "²H of atom 167", "is": "an H on metal", "neighbours_(and_how_many_O_each_metal_has)": "Ga at 1.52 Å (3 O); nearest O at 2.46 and 2.69 Å", "C_Q_MHz": {"r²SCAN": 0.086, "LAK": 0.09, "HSE06": 0.086}, "η": {"r²SCAN": 0.06, "LAK": 0.06, "HSE06": 0.06}}, {"nucleus": "²H of atom 168", "is": "an H on metal", "neighbours_(and_how_many_O_each_metal_has)": "In at 1.78 Å (5 O), Zn at 1.89 Å (3 O); nearest O at 2.53 and 2.66 Å", "C_Q_MHz": {"r²SCAN": 0.061, "LAK": 0.064, "HSE06": 0.063}, "η": {"r²SCAN": 0.12, "LAK": 0.12, "HSE06": 0.13}}, {"nucleus": "¹⁷O of atom 112", "is": "the most changed O within 4 Å", "neighbours_(and_how_many_O_each_metal_has)": "Ga at 1.82 Å (4 O), Zn at 1.88 Å (4 O), Zn at 2.14 Å (4 O), In at 2.26 Å (5 O)", "from_the_defect_Å": 2.81, "in_the_perfect_film": "Ga at 1.86 Å (4 O), Zn at 1.91 Å (4 O), Zn at 2.12 Å (4 O), In at 2.29 Å (6 O)", "moved_from_there_Å": 0.36, "in_the_perfect_film_in_r²SCAN": {"C_Q_MHz": -3.21, "η": 0.13}, "C_Q_MHz": {"r²SCAN": 2.87, "LAK": 2.72, "HSE06": -2.92}, "η": {"r²SCAN": 0.97, "LAK": 0.99, "HSE06": 0.99}}, {"nucleus": "⁷¹Ga of atom 27", "is": "the nearest metal to an H on metal", "neighbours": "O at 1.83, 1.88 and 1.96 Å; H at 1.52 Å; nearest metal In at 3.08 Å", "from_the_defect_Å": 1.52, "in_the_perfect_film": "O at 1.82, 1.85, 1.90 and 1.91 Å; nearest metal In at 3.04 Å", "moved_from_there_Å": 0.19, "in_the_perfect_film_in_r²SCAN": {"C_Q_MHz": -24.5, "η": 0.27}, "C_Q_MHz": {"r²SCAN": -40.6, "LAK": -40.2, "HSE06": -41.8}, "η": {"r²SCAN": 0.66, "LAK": 0.66, "HSE06": 0.65}}, {"nucleus": "¹¹⁵In of atom 19", "is": "the nearest metal to an H on metal", "neighbours": "O at 2.10, 2.13, 2.19, 2.26 and 2.55 Å; H at 1.78 Å; nearest metal Ga at 3.01 Å", "from_the_defect_Å": 1.78, "in_the_perfect_film": "O at 2.07, 2.14, 2.14, 2.19, 2.29 and 2.35 Å; nearest metal Ga at 2.95 Å", "moved_from_there_Å": 0.29, "in_the_perfect_film_in_r²SCAN": {"C_Q_MHz": 275, "η": 0.53}, "C_Q_MHz": {"r²SCAN": 355, "LAK": 353, "HSE06": 368}, "η": {"r²SCAN": 0.85, "LAK": 0.86, "HSE06": 0.85}}], "other_atoms_within_4_Å": {"columns": "the atom (and its neighbours), its distance from the defect in Å, C_Q in MHz in the perfect film in r²SCAN, the same here in r²SCAN, LAK and HSE06, and η here in r²SCAN", "rows": ["Zn 61 (3 O and 1 H, was 3 O) 1.89 48.5 43.6 44.3 44.5 0.53", "O 126 (In2Ga, was In3Ga) 2.34 2.21 5.25 4.85 5.56 0.31", "O 159 (In2Ga2) 2.46 3.53 3.76 3.51 3.97 0.49", "O 146 (In3Zn) 2.53 2.39 -2.21 -2.16 -2.26 0.79", "O 82 (InZn3) 2.66 2.70 2.23 2.12 2.24 0.78", "O 92 (In3) 2.69 4.62 5.65 5.21 5.92 0.35", "O 106 (In3Ga) 2.78 -2.69 2.79 2.63 2.91 0.31", "Ga 31 (4 O) 2.84 18.4 17.1 17.2 17.7 0.67", "In 17 (5 O) 2.86 -283 163 159 171 0.98", "O 122 (In3Ga) 2.86 -2.46 -1.80 -1.67 -1.90 0.26", "In 3 (6 O) 2.92 147 -151 -149 -159 0.80", "O 163 (In2Zn2) 2.97 -2.41 -1.91 -1.79 -2.02 0.63", "O 72 (In2Ga) 2.98 5.46 5.41 5.00 5.64 0.25", "O 144 (Ga2Zn) 2.99 4.17 5.47 5.15 5.62 0.57", "Zn 66 (4 O) 3.00 -14.8 -19.2 -19.6 -20.0 0.64", "O 90 (InGaZn, was In2GaZn) 3.06 2.10 3.12 2.88 3.32 0.78", "O 91 (In2Ga) 3.07 6.02 5.72 5.37 5.98 0.24", "In 18 (5 O) 3.18 214 163 160 172 0.71", "Zn 70 (4 O) 3.51 24.9 38.2 38.9 38.5 0.51", "Zn 63 (4 O) 3.54 18.5 -9.2 -9.2 -9.6 0.40", "O 114 (In2Zn) 3.61 3.11 4.24 3.95 4.42 0.61", "Ga 36 (4 O) 3.62 13.6 8.5 8.5 8.9 0.91", "O 73 (In2Zn2) 3.83 1.34 1.68 1.61 1.72 0.41", "Ga 45 (4 O) 3.83 21.0 -18.1 -18.0 -19.0 0.73", "In 21 (6 O, was 5 O) 3.84 175 196 194 207 0.76", "O 79 (In2Zn2, was In3Zn) 3.96 4.07 -3.01 -2.86 -3.21 0.33"]}, "run_times": ["r²SCAN ground state, with core levels and field gradients, in VASP, 2 runs (168 to 169 atoms): 581 to 670 s each on 16 vCPUs (Intel Xeon).", "LAK ground state, with core levels and field gradients, in VASP (169 atoms): 889 s on 16 vCPUs (AMD EPYC).", "HSE06 ground state, with core levels and field gradients, in VASP (169 atoms): 2,458 s on 16 vCPUs (Intel Xeon)."]}